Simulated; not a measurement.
{"fragment": "NH3", "formula": "H3N", "covered_by": "Br*, 4 in the cell, or 3.6 a nm²", "face": "Mo(110)", "about": "Part of a network of reactions for the thermal atomic layer deposition of Mo on itself. The slab was cut from the crystal at rev-vdW-DF2's lattice (a = 3.149 Å), and is 6.7 Å thick, with its lowest 50% of atoms held. In rev-vdW-DF2's tests of this slab with Cl, CO and an adatom, a finer k-mesh than the energies' moved an energy of adsorption by up to 0.03 eV (1.5%), a wider cell (where the site was the same) by 0.02 eV (0.8%), and more held layers by 0.02 eV (0.9%), where the percentages are of those energies' mean size. ", "method": "Plane-wave PAW DFT in our DFT code. rev-vdW-DF2 made the structures and vibrations, from starts that learned potentials proposed, and r²SCAN+rVV10, optB88-vdW and RPBE are single points on those structures. optB88-vdW is close kin to rev-vdW-DF2, so their agreement shows little. RPBE has no dispersion, so it binds large fragments too weakly, to the slab and to each other. A star marks what is adsorbed. Energies are electronic, with no zero-point energy unless they say so. PET-MAD ran with D3 dispersion. The slab is Mo64, with its lowest 32 atoms held, in a cell of 1.12 nm² by 22.5 Å, with a dipole correction. Its k-mesh is 2×2 shifted for structures and 3×3 for energies, which are extrapolated from a Gaussian smearing of 0.2 eV. Each energy had a search for lower electronic states. rev-vdW-DF2's also tested for a magnet, and the other methods have spin only where it found one. In a bond or a structure the slab's atoms are marked (s) and the layer's (l), and z is from the slab's highest atom under the layer alone. Atoms count as bonded within 1.22 times the sum of their covalent radii plus 0.1 Å, and hollows of different stacking aren't told apart. Wavenumbers are with the slab held still, so by the reduced mass the stretch of a bond to one of its atoms is too low, by up to about half where that atom is much the lighter. The layer is held still too, so the stretch of a heavy atom's bond to one of its light atoms can be several times too low. The layer's copies are spectators, and whatever the equation names is added to them. Every structure has that same count, which stay whole on the slab but are arranged anew, and its energy is taken against the layer alone, as its own search arranged it, which needn't be the lowest way. What is added can squeeze the spectators into the rest of a small cell, which can cost more than on a wide face at this coverage. Only a metal atom that is added, bare or in a complex, may bond to spectators, and not if one of its ligands is their like. Any other bond to one counts as another species, and so as another step. Whether such a layer would form, or last at a process's temperature, isn't tested here.", "the_layer_alone_in_rev-vdW-DF2": {"copies_by_their_bonds": {"Br to 3 Mo": 4}}, "known_errors": ["Against 9 binding energies of H, O and small molecules on Ru, Rh and Ir, derived from measurements, the mean absolute error was 0.33 eV (29% of the mean size) in rev-vdW-DF2, 0.49 (43%) in r²SCAN+rVV10, 0.33 (29%) in optB88-vdW and 0.29 (25%) in RPBE. In rev-vdW-DF2, all of them were too strong. RPBE's error is mostly that of NH₃ and two alkanes, which it binds too weakly or not at all. In rev-vdW-DF2, 7 differences between them of over 0.2 eV (0.61 on average) were 25% off, and 100% had the right sign. So rev-vdW-DF2 missed our pass mark (0.2 eV and 25%, with differences under 50% off and 85% right in sign). Trends between faces are barely tested. No measured case had a halogen, a precursor or a large ligand, or was on Mo or a compound.", "That check is of clean faces. Among spectators only two values were checked, water's binding among O on Ru and CO's barrier to burning among O on Rh (with 0.44 of a layer, against the measured 0.5), and the mean absolute error was 0.18 eV (20% of the mean size) in rev-vdW-DF2, 0.33 (37%) in r²SCAN+rVV10, 0.18 (21%) in optB88-vdW and 0.27 (30%) in RPBE. These are too few for a pass.", "A lower arrangement may exist. A fragment that is no step's reactant has seldom had such a start.", "Of 161 random states and tops on covered faces, a search twice as long from another seed found one lower by over 0.1 eV for 29 (18%), by 1.12 eV at most, and only a higher one for 25. It found one for 1 of the 2 that had none.", "In 14 random cases with no spin in the narrower cells, VASP's r²SCAN+rVV10 gave the saddles' heights over their two ends within 0.008 eV of this program's on average (1.0% of their mean size), and 0.04 eV at worst."], "search": "The learned potential PET-MAD relaxed 72 starts, and then 32 changes to the lowest. Another learned potential relaxed the lowest again. DFT relaxed 5 of the proposed structures.", "reaction": "NH3(g) → NH3*", "its_energy_eV": {"covered": {"rev-vdW-DF2": -1.09, "r²SCAN+rVV10": -1.18, "optB88-vdW": -1.11, "RPBE": -0.54, "range": "0.64 eV, 65% of their mean size (0.09 eV without RPBE)", "signs": "agree"}, "clean": {"rev-vdW-DF2": -1.12, "r²SCAN+rVV10": -1.21, "optB88-vdW": -1.12, "RPBE": -0.67}}, "rise_from_the_clean_face_eV": {"rev-vdW-DF2": 0.03, "r²SCAN+rVV10": 0.03, "optB88-vdW": 0.01, "RPBE": 0.12, "range": "0.11 eV, of values near zero (0.02 eV without RPBE)", "signs": "too near zero to tell"}, "in_rev-vdW-DF2": {"bonded": "N to 1 Mo", "bonded_on_the_clean_face": "N to 1 Mo", "bonds_to_the_slab_Å": {"N1–Mo(s)": [2.3]}, "own_bonds_Å": {"N1–H2": 1.02, "N1–H3": 1.02, "N1–H4": 1.03}, "bader_charge_e": 0.07, "bader_charges_e": {"N1": -1.07, "H2": 0.38, "H3": 0.38, "H4": 0.38}, "work_function_eV": {"the_layer_alone": 4.43, "with_it": 3.98}, "wavenumbers_cm-1": "98 110 157 320 529 558 1145 1572 1573 3309 3422 3433", "to_the_nearest_spectators_Å": ["H2–Br(l) 2.98", "H3–Br(l) 3.43", "N1–Br(l) 3.50"], "structure_Å": "N1 0.00 0.00 2.34; H2 0.82 0.47 2.73; H3 -0.04 -0.95 2.72; H4 -0.83 0.51 2.65; Mo(s) 0.11 -0.07 0.04; Br(l) 0.68 3.39 2.12; Br(l) 2.21 -3.46 2.09; Br(l) -3.00 -1.80 2.10"}, "run_times": ["a search for a fragment's layers with the learned potential PET-MAD (78 atoms): 1,186 s on 16 vCPUs (AMD EPYC).", "anneals by molecular dynamics, and relaxations with a learned potential, and not DFT (68 atoms): 87 s on one shared H100.", "relaxations with a learned potential, and not DFT, 2 runs (68 to 72 atoms): 1 s each on one shared H100.", "rev-vdW-DF2 relaxation of a slab in our DFT code, 9 runs (68 to 72 atoms): 43 to 292 s each on 16 vCPUs (AMD EPYC, Intel Xeon).", "rev-vdW-DF2 single point on a slab in our DFT code, with a search for lower electronic states, 3 runs (68 to 72 atoms): 23 to 245 s each on 16 vCPUs (AMD EPYC).", "a search for a fragment's poses with the learned potential PET-MAD (68 atoms): 48 s on 16 vCPUs (AMD EPYC).", "a search for a fragment's poses among spectators with the learned potential PET-MAD (72 atoms): 152 s on 16 vCPUs (AMD EPYC).", "r²SCAN+rVV10 single point on a slab in our DFT code, with a search for lower electronic states, 2 runs (68 to 72 atoms): 98 to 123 s each on 16 vCPUs (AMD EPYC).", "optB88-vdW single point on a slab in our DFT code, with a search for lower electronic states, 2 runs (68 to 72 atoms): 29 to 131 s each on 16 vCPUs (AMD EPYC, Intel Xeon).", "RPBE single point on a slab in our DFT code, with a search for lower electronic states, 2 runs (68 to 72 atoms): 28 to 51 s each on 16 vCPUs (AMD EPYC, Intel Xeon).", "rev-vdW-DF2 force constants of an adsorbate by finite differences in our DFT code (72 atoms): 546 s on 16 vCPUs (AMD EPYC)."]}